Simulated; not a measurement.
{"formula": "MgHf2Zr2", "space_group": "C2/c", "property": "plasma frequency and Fermi velocity", "method": {"name": "r²SCAN", "program": "The DFT code and BoltzTraP2 26.3.1", "known_error": "In our tests on 28 metals, its plasma frequencies missed the measured ones by 13% in the median and were mostly too high, most of all in the magnets Fe and FeSn, at 1.7 and 2.6 times the measured."}, "notes": ["BoltzTraP2 interpolated the bands from 5441 irreducible k-points. The sums over the Fermi surface are at 300 K, without spin–orbit coupling. The plasma frequency is Drude's, unscreened. All electrons are taken to have one mean free path λ, which isn't calculated. Correlations that make electrons heavier are left out."], "structure": {"cell": {"a": 14.106, "b": 5.601, "c": 5.901, "beta": 104.95}, "sites": [["Mg", "4e", 0, 0.0828, 0.25], ["Hf", "8f", 0.1, 0.4195, 0.9526], ["Zr", "8f", 0.1974, 0.0959, 0.6598]], "relaxed_in": "r²SCAN", "starting_structure": "a calculated one from the Alexandria database"}, "values": {"plasma_frequency_eV": 2.23, "rms_fermi_velocity_1e5_m_per_s": 2.08, "resistivity_times_mean_free_path_1e-16_ohm_m2": 22.3, "lowest_plasma_frequency_eV": 2.12, "highest_plasma_frequency_eV": 2.39, "resistivity_times_mean_free_path_along_best_axis_1e-16_ohm_m2": 20.3, "resistivity_times_mean_free_path_along_worst_axis_1e-16_ohm_m2": 23.5}, "ground_state": {"method": "r²SCAN", "program": "dft", "energy_above_hull_meV_per_atom": 83, "magnetic_order": "none"}, "notes_on_the_results": {"notes": ["The plasma frequency is 2.39 eV at 2° from [10−1], 2.17 at 22° from the normal to the ab plane and 2.12 along b, with a root mean square of 2.23. On their own k-mesh, these sums have 0.99 states per eV and atom at the Fermi level.", "The resistivity times λ is 20.3 × 10⁻¹⁶ Ω m² at 15° from a, 23.4 along b and 23.5 at 15° from the normal to the ab plane, with a harmonic mean of 22.3."]}, "run_times": {"this_property": ["r²SCAN single point with band energies, 13 runs (10 atoms, 243 k-points): from 18 s (bands at 104 k-points) to 69 s (bands at 1,360 k-points) on 16 vCPUs, summing to 9.1 min.", "BoltzTraP2, band interpolation and Boltzmann transport, 4 runs (10 atoms): from 3 s (7 bands, 104 irreducible k-points) to 19 s (8 bands, 2,130 irreducible k-points) on 4 vCPUs (AMD EPYC), summing to 29 s.", "BoltzTraP2, band interpolation and Boltzmann transport (10 atoms, 8 bands, 5,441 irreducible k-points): 74 s on 32 vCPUs (AMD EPYC).", "Together these used 3.1 vCPU-hours."]}}